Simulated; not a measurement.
{"step": "CHCCH(O)CHCCH* + O* → CHCCHCH(O)CC* + OH*", "face": "Rh(100)", "about": "Part of a network of reactions for the thermal atomic layer deposition of Rh on itself. The slab was cut from the crystal at rev-vdW-DF2's lattice (a = 3.811 Å), and is 7.6 Å thick, with its lowest 60% of atoms held. In rev-vdW-DF2 its surface energy is 14% above that of the lowest face that was tried, (111). In rev-vdW-DF2's tests of this slab with Cl, CO and an adatom, a finer k-mesh than the energies' moved an energy of adsorption by up to 0.01 eV (0.6%), a wider cell (where the site was the same) by 0.007 eV (0.4%), and more held layers by 0.02 eV (1.1%), where the percentages are of those energies' mean size.", "method": "Plane-wave PAW DFT in our DFT code. rev-vdW-DF2 made the structures and vibrations, from starts that learned potentials proposed, and r²SCAN+rVV10, optB88-vdW and RPBE are single points on those structures. optB88-vdW is close kin to rev-vdW-DF2, so their agreement shows little, and RPBE has no dispersion, so it binds large fragments too weakly. A star marks what is adsorbed. Each fragment is alone in its cell on a clean face, where a film that grows is crowded and rough. Energies are electronic, with no zero-point energy unless they say so. The slab is Rh80, with its lowest 48 atoms held, in a cell of 1.16 nm² by 25 Å, with a dipole correction. Its k-mesh is 2×2 shifted for structures and 3×3 for energies, which are extrapolated from a Gaussian smearing of 0.2 eV. Each energy had a search for lower electronic states. rev-vdW-DF2's also tested for a magnet, and the other methods have spin only where it found one. Wavenumbers are with the slab held still, so by the reduced mass the stretch of a bond to one of its atoms is too low, by up to about half where that atom is much the lighter. Reactants and products are each at their lowest found, and apart, from runs that aren't among those timed here. Atoms count as bonded within 1.22 times the sum of their covalent radii plus 0.1 Å, and hollows of different stacking aren't told apart.", "search": "The learned potential PET-MAD began 18 scans and 40 guesses with the bonds half made, and refined the lowest, which it also tried at 24 other places. Another learned potential climbed from 32 copies of the lowest tops. DFT tried 3 of the lowest paths, and a lower one may exist. Moves between sites and conformers are taken to be faster than the step. One calculator jumped between all these structures, which is the likely cause of any warning on its trajectory's energy.", "known_errors": ["Against 15 barriers of small molecules on Ru, Rh, Ir and NiAl, derived from measurements (three are those of functionals that match molecular beams, one of them RPBE), the mean absolute error was 0.41 eV (46% of the mean size) in rev-vdW-DF2, 0.50 (55%) in r²SCAN+rVV10, 0.35 (39%) in optB88-vdW and 0.16 (18%) in RPBE. On average rev-vdW-DF2 put the 7 from the gas 0.56 eV (77%) too low, the 5 splittings on the surface 0.29 eV (31%) too low and the 3 recombinations 0.28 eV (22%) too high. In rev-vdW-DF2, 29 differences between them of over 0.2 eV (0.87 on average) were 58% off, and 86% had the right sign. So rev-vdW-DF2 missed our pass mark (0.2 eV and 25%, with differences under 50% off and 85% right in sign). RPBE met it. Trends between faces are barely tested. No measured case had a halogen, a precursor or a large ligand, or was on Mo or a silicide.", "A random 162 steps were searched again on PET-MAD alone, about three times as hard and from another seed. In rev-vdW-DF2 its top was over 0.1 eV lower (about 14% of a typical barrier) in 24, and that much higher in 11. Only 10 of the lower ones were converged saddles that lead to the products, and those were at most 0.5 eV lower.", "As a test of the program alone, VASP made r²SCAN+rVV10 single points on the same structures for 1099 steps of smaller fragments without spin. Its barriers differed from our DFT code's by a mean 0.004 eV (0.6% of their mean size), and by at most 0.03."], "outcome": "The top is a saddle that was converged on DFT's forces, with a negative curvature along its mode. DFT relaxations from its two sides gave the structures before and after it. Those could stop at 0.05 eV/Å, so either may be a shelf and no true minimum.", "top_above_the_reactants_eV": {"rev-vdW-DF2": 1.49, "r²SCAN+rVV10": 1.6, "optB88-vdW": 1.51, "RPBE": 1.48, "range": "0.12 eV, 8% of their mean size (0.11 eV without RPBE)"}, "reaction_energy_eV": {"rev-vdW-DF2": 0.21, "r²SCAN+rVV10": 0.16, "optB88-vdW": 0.24, "RPBE": 0.12, "range": "0.12 eV, 66% of their mean size (0.08 eV without RPBE)", "signs": "agree"}, "rates": {"about": "By transition-state theory, at kT/h over the highest in free energy of the top and the two sides, with no tunnelling, diffusion or count of equivalent paths. Where two fragments meet, a constant is per site, and is to be multiplied by both coverages. The adsorbate's atoms vibrate harmonically on a rigid slab, with imaginary modes and those under 50 cm⁻¹ raised to that, which understates the entropy of what is loosely bound.", "°C": [200, 300, 400], "forward": {"rev-vdW-DF2_zero_point_change_to_the_top_eV": -0.11, "rev-vdW-DF2_prefactor_over_the_top_at_300_°C_per_s": "3.4e+12", "log10_rate_constant_per_s": {"rev-vdW-DF2": [-2.2, 0.4, 2.2], "r²SCAN+rVV10": [-3.3, -0.6, 1.4], "optB88-vdW": [-2.4, 0.2, 2.1], "RPBE": [-2.1, 0.4, 2.2], "range": [1.2, 1.0, 0.8], "range_without_RPBE": [1.1, 1.0, 0.8]}}, "backward": {"rev-vdW-DF2_zero_point_change_to_the_top_eV": -0.13, "rev-vdW-DF2_prefactor_over_the_top_at_300_°C_per_s": "2.4e+12", "log10_rate_constant_per_s": {"rev-vdW-DF2": [0.1, 2.2, 3.8], "r²SCAN+rVV10": [-1.5, 0.9, 2.6], "optB88-vdW": [0.2, 2.4, 3.9], "RPBE": [-0.7, 1.6, 3.2], "range": [1.7, 1.5, 1.3], "range_without_RPBE": [1.7, 1.5, 1.3]}}}, "in_rev-vdW-DF2": {"apart": {"CHCCH(O)CHCCH*": "C to 2 Rh (×4); C to 1 Rh; O to 2 Rh", "O*": "O to 4 Rh", "CHCCHCH(O)CC*": "C to 4 Rh; C to 2 Rh (×3); O to 2 Rh; C to 1 Rh", "OH*": "O to 2 Rh"}, "along_the_path": {"before": {"eV_against_the_top_on_the_structures_mesh": -1.06, "parting_C10–H11_Å": 1.1, "forming_H11–O12_Å": 3.2, "bonded": "C to 2 Rh (×4); C to 1 Rh; O to 2 Rh (×2)"}, "top": {"eV_against_the_top_on_the_structures_mesh": 0.0, "parting_C10–H11_Å": 1.38, "forming_H11–O12_Å": 1.31, "bonded": "C to 2 Rh (×4); C to 1 Rh; O to 2 Rh (×2)"}, "after": {"eV_against_the_top_on_the_structures_mesh": -1.24, "parting_C10–H11_Å": 3.35, "forming_H11–O12_Å": 0.98, "bonded": "C to 2 Rh (×3); C to 1 Rh; O to 2 Rh (×2); C to 4 Rh"}}, "at_the_top": {"bonds_to_the_slab_Å": {"C1–Rh(s)": [2.06, 2.06], "C3–Rh(s)": [2.04, 2.09], "C4–Rh(s)": [2.21], "O8–Rh(s)": [2.06, 2.18], "C9–Rh(s)": [2.04, 2.1], "C10–Rh(s)": [1.97, 2.11], "O12–Rh(s)": [1.98, 2.0]}, "own_bonds_Å": {"C1–C3": 1.42, "C3–C4": 1.42, "C4–C6": 1.52, "C6–O8": 1.46, "C6–C9": 1.55, "C9–C10": 1.4, "C10–H11": 1.38}, "bader_charge_e": -1.71, "bader_charges_e": {"C1": -0.2, "C3": -0.2, "C4": -0.06, "C6": 0.48, "O8": -0.87, "C9": -0.2, "C10": -0.39, "O12": -0.82}, "work_function_eV": {"clean": 5.37, "with_it": 5.01}, "d_band_centre_of_the_bonded_atoms_when_clean_eV": -1.69, "largest_move_of_a_slab_atom_Å": 0.22, "wavenumbers_cm-1": "1625i 195 227 250 301 350 352 358 377 412 425 438 457 489 498 559 572 612 673 697 817 843 856 962 1022 1028 1104 1184 1193 1224 1236 1264 1419 2914 2968 3030", "structure_Å": "C1 0.00 0.00 1.52; H2 0.00 -0.57 2.46; C3 0.03 1.42 1.50; C4 -0.55 2.52 2.18; H5 -1.35 2.38 2.92; C6 0.33 3.74 2.34; H7 0.46 4.01 3.40; O8 -0.19 4.93 1.67; C9 1.66 3.54 1.58; C10 2.70 4.48 1.47; H11 2.72 5.82 1.76; O12 2.68 7.11 1.49; Rh(s) -1.35 -0.57 0.08; Rh(s) 1.33 -0.58 0.06; Rh(s) -1.37 2.19 0.15; Rh(s) 1.44 2.07 0.18; Rh(s) -1.49 4.83 0.07; Rh(s) 1.23 4.85 0.01; Rh(s) 4.08 4.71 0.09; Rh(s) 1.32 7.50 0.08; Rh(s) 4.06 7.47 0.12"}}, "run_times": ["a search for a fragment's poses with the learned potential PET-MAD (91 atoms): 715 s on 16 vCPUs (AMD EPYC).", "a search for a step's saddles with the learned potential PET-MAD (92 atoms): 490 s on 16 vCPUs (AMD EPYC).", "rev-vdW-DF2 search for a saddle and its ends in our DFT code, with the learned potential PET-MAD choosing the steps, 2 runs (92 atoms): 726 to 2,207 s each on 16 vCPUs (AMD EPYC, Intel Xeon).", "rev-vdW-DF2 relaxation of a slab in our DFT code (80 atoms): 67 s on 16 vCPUs (Intel Xeon).", "rev-vdW-DF2 single point on a slab in our DFT code, with a search for lower electronic states, 3 runs (80 to 92 atoms): 36 to 563 s each on 16 vCPUs (AMD EPYC).", "r²SCAN+rVV10 single point on a slab in our DFT code, with a search for lower electronic states, 2 runs (80 to 92 atoms): 157 to 278 s each on 16 vCPUs (AMD EPYC, Intel Xeon).", "optB88-vdW single point on a slab in our DFT code, with a search for lower electronic states, 2 runs (80 to 92 atoms): 107 to 129 s each on 16 vCPUs (AMD EPYC, Intel Xeon).", "RPBE single point on a slab in our DFT code, with a search for lower electronic states, 2 runs (80 to 92 atoms): 69 to 153 s each on 16 vCPUs (Intel Xeon).", "searches for saddles and their ends with a learned potential, and not DFT (92 atoms): 19 s on one shared H100.", "rev-vdW-DF2 force constants of an adsorbate by finite differences in our DFT code, 2 runs (92 atoms): 970 to 1,002 s each on 16 vCPUs (Intel Xeon)."]}